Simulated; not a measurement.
{"formula": "BaZnIn", "space_group": "P6_3/mmc", "property": "relaxed structure and formation energy", "method": {"name": "r²SCAN", "program": "dft", "known_error": "On alloys and other crystals with few anions or none in our tests, it missed measured formation enthalpies by 0.05 eV per atom and volumes by 1.5% on average. Its competing phases and elements may have used any of our builds. Put on one zero, their energies agreed within 0.13 meV per atom in nine of ten, but about one magnetic run in fifty ended in another state."}, "notes": ["The hull is built from a list of measured and predicted phases of these elements, in the same method. Most of those were relaxed by a learned potential and then loosely by DFT, which in a few left the potential's cell as it was.", "The states at the Fermi level are averaged over about 0.1 eV.", "A label such as Ba1 counts that element's sites, in the structure's order.", "The formation energy is relative to bcc Ba, hcp Zn and tetragonal In."], "values": {"formation_energy_eV_per_atom": -0.407, "energy_above_hull_meV_per_atom": 60, "cohesive_energy_eV_per_atom": 2.38, "band_gap_eV": 0.0, "states_at_fermi_level_per_eV_per_atom": 0.25, "unenhanced_sommerfeld_coefficient_mJ_per_K2_per_mol_of_atoms": 0.6, "density_g_per_cm3": 5.65, "volume_Å3_per_atom": 31.11, "magnetic_order": "none", "dimensions_of_bonding": 3, "is_polar": false, "nearest_neighbours_Å": {"Zn–In": 2.88, "Ba–In": 3.52, "Ba–Zn": 3.6}, "neighbours": {"Ba1": "6 Zn at 3.60 Å and 6 In at 3.69 Å", "Ba2": "6 In at 3.52 Å and 6 Zn at 3.60 Å", "Zn": "3 In at 2.88 Å and 6 Ba at 3.60 Å", "In": "3 Zn at 2.88 Å and 6 Ba (3 at 3.52 and 3 at 3.69 Å)"}, "lowest_mixture_of_other_formulas": [{"formula": "BaIn", "space_group": "Cmcm", "share_of_atoms": 0.4, "formation_energy_eV_per_atom": -0.579, "structure_is_from": "the Materials Project"}, {"formula": "BaZn5", "space_group": "Cmcm", "share_of_atoms": 0.4, "formation_energy_eV_per_atom": -0.26, "structure_is_from": "the Materials Project"}, {"formula": "BaIn2", "space_group": "Imma", "share_of_atoms": 0.2, "formation_energy_eV_per_atom": -0.655, "structure_is_from": "the Materials Project"}], "energy_above_that_mixture_meV_per_atom": 60}, "structure": {"cell": {"a": 4.986, "c": 17.341}, "sites": [["Ba", "2a", 0, 0, 0], ["Ba", "2b", 0, 0, 0.25], ["Zn", "4f", "1/3", "2/3", 0.1251], ["In", "4f", "1/3", "2/3", 0.6332]], "relaxed_in": "r²SCAN", "before_relaxation": {"source": "a calculated one from the Alexandria database", "space_group": "P6_3/mmc", "cell": {"a": 5.065, "c": 17.034}, "sites": [["Ba", "2a", 0, 0, 0], ["Ba", "2b", 0, 0, 0.25], ["Zn", "4f", "1/3", "2/3", 0.1245], ["In", "4f", "1/3", "2/3", 0.6336]]}}, "notes_on_the_results": {"notes": ["DFT reaches this structure both by itself and after a learned potential has taken the relaxation's first steps. No distortion of lower symmetry was looked for, except any that an order of spins or orbitals brings, so the crystal may be unstable against one.", "Another structure of this formula, one from Alexandria in space group C2/m, lies 5 meV per atom below the crystal, which counts as a tie, and its volume is about 6% smaller.", "No lower state came from starting with parallel spins.", "Its electrons could fill whole bands, but these overlap the next by at least 0.74 eV."]}, "run_times": {"relaxation_and_ground_state": ["The learned potential PET-MAD, first guess at the structure, which DFT may not use (12 atoms): 15 s on 4 vCPUs (AMD EPYC).", "r²SCAN single point, 6 runs (12 atoms): from 13 s (98 k-points, light settings) to 29 s (50 k-points, spin-polarised) on 4 vCPUs (Intel Xeon), summing to 2.2 min.", "r²SCAN relaxation, 2 runs (12 atoms): 8 s (128 k-points, 7 steps) and 13 s (192 k-points, 5 steps) on 16 vCPUs.", "r²SCAN relaxation (12 atoms, 54 k-points, 4 steps): 20 s on 4 vCPUs (Intel Xeon).", "r²SCAN single point with band energies (12 atoms, 192 k-points, bands at 78 k-points): 22 s on 16 vCPUs (Intel Xeon).", "Together these used 23 vCPU-minutes."]}}